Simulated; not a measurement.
{"formula": "Y5NiRh4", "space_group": "P4/mmm", "property": "orbital make-up of the electronic states", "method": {"name": "r²SCAN, with Löwdin's projections of the states", "program": "our DFT code", "known_error": "In our tests on 61 crystals, our DFT code and VASP agreed within 0.05 eV on a centre and 1 point on a share nine times in ten, but another choice of orbitals often changes a share by 10 to 60% of itself, and typically moves a centre by 0.1 eV, or by 0.3 for an early metal's d and 0.7 for a metal's p."}, "notes": ["Our DFT code projects the states on free atoms' orbitals, made orthogonal by Löwdin's method, and our own script averages over energy, so counts and shares are approximate.", "A shell's centre is the mean energy of the middle 80% of its filled states, over all its element's atoms, and its marks are the means around their 10% and 90% points. Its count includes its share of the bonds, so a formally empty shell has one too.", "Energies are from the Fermi level, and states are counted down to −12 eV, or −17 for Y 4d. A shell may have gaps between its marks, so its centre is a mean and needn't be a level. Weight in a distant band can pull a mark far out, and the centre too.", "Densities of states are of both spins, and are converged to about 5%, except beside narrow peaks and in dips. Those at the Fermi level are averaged over about 0.1 eV, so beside a steep edge they take in its tail.", "The rest of the states lies in shells that aren't named, such as most elements' outer s, or in no orbital, as between the atoms. Most metals' empty p shells aren't projected on, so their neighbours' counts and shares take in part of that weight.", "The d shell of Y is wide enough to take in part of the neighbours' states, so its weight in the filled states and at the Fermi level can be too high."], "structure": {"cell": {"a": 3.394, "c": 17.178}, "sites": [["Y", "1a", 0, 0, 0], ["Y", "2g", 0, 0, 0.2013], ["Y", "2g", 0, 0, 0.4019], ["Ni", "1d", 0.5, 0.5, 0.5], ["Rh", "2h", 0.5, 0.5, 0.1008], ["Rh", "2h", 0.5, 0.5, 0.3019]], "relaxed_in": "r²SCAN", "starting_structure": "a calculated one from the Alexandria database"}, "values": {"filled_shells": {"Y 4d": {"electrons_per_atom": 2.0, "centre_eV": -2.48, "lower_mark_eV": -3.8, "upper_mark_eV": -0.7}, "Ni 3d": {"electrons_per_atom": 8.9, "centre_eV": -1.79, "lower_mark_eV": -2.5, "upper_mark_eV": -1.1}, "Rh 4d": {"electrons_per_atom": 8.4, "centre_eV": -2.48, "lower_mark_eV": -3.5, "upper_mark_eV": -1.5}}, "states_at_the_fermi_level_per_eV_per_atom": 0.49, "mean_states_per_eV_per_atom_in_ranges_from_the_fermi_level": {"−1.5 to 0 eV": 0.56, "−0.3 to 0 eV": 0.42, "0 to 0.3 eV": 0.55, "0 to 1.5 eV": 0.68}, "shares_at_the_fermi_level_percent": {"Y 4d": 35, "Rh 4d": 32, "Ni 3d": 12, "the rest": 21}, "states_at_the_fermi_level_per_eV_per_atom_of_its_element": {"Y 4d": 0.35, "Ni 3d": 0.58, "Rh 4d": 0.39}}, "ground_state": {"method": "r²SCAN", "program": "our DFT code", "energy_above_hull_meV_per_atom": 14, "magnetic_order": "none"}, "notes_on_the_results": {"notes": ["Within 1.5 eV of the Fermi level the density of states, per eV and atom and averaged over about 0.1 eV, is highest (1.60) at the lower end of that range. Within 1.5 eV of the Fermi level it is lowest (0.38) at −0.45 eV."]}, "run_times": {"this_property": ["Our DFT code, r²SCAN single point with density of states (10 atoms, 363 k-points, 1,444-point k-mesh for the density of states): 20 s on 16 vCPUs (AMD EPYC)."]}}